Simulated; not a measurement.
{"formula": "TlAlSiO4", "space_group": "Pnma", "property": "point defect", "of": {"defect": "Ni on Al's site"}, "method": {"name": "r²SCAN supercell at one k-point, searched from several starting structures in PBEsol, corrected for its size, and set against HSE06's band edges", "program": "VASP 6.6.1, with our DFT code for the band edges and the permittivity, and pydefect 0.10.1 for the correction", "known_error": "Twenty-nine levels of Ti to Cu, nearly all in tetrahedral semiconductors, were 0.2 eV from measured ones on average, but both in gaps of over 3.5 eV were 0.8 too high; formation energies were 0.5 eV off for Schottky and Frenkel pairs, nearly all in halides, and a like calculation of neutral oxygen vacancies was 0.8 eV off."}, "notes": ["Charges from +3 to −3 were calculated, in a supercell of 56 atoms whose images lie 9.8 Å apart. There, at one mean-value k-point, away from Γ, VASP relaxed 31 defect structures with PBEsol, and then, with r²SCAN, the best at each charge that the defect held. A relaxation stops, often at its first step in the second functional, once it is predicted to gain under 4 meV more in the first or 8 meV in the second, and that gain is counted. One that runs out of steps may have up to 50 meV left. The size correction (after Kumagai and Oba) uses a static permittivity of 10 to 23 by axis.", "The band edges are HSE06's, by our DFT code, 4.8 eV apart. Aligned by the mean electrostatic potential, HSE06's valence-band top lies 0.66 eV below r²SCAN's, and its conduction-band bottom 0.21 eV above r²SCAN's, whose gap is 3.95 eV with the supercell's settings. These values leave out spin–orbit coupling, which narrows the ground state's gap by 0.22 eV. Unless it is said below, a deep level stays put while those edges move, so its depth changes by that edge's shift.", "Only the nearest neighbours are listed, so longer bonds may be left out.", "The remaining notes are on the crystal's structure and ground state.", "The gap in r²SCAN is typically 20 to 30% too narrow, by our tests.", "With spin–orbit coupling a gap in r²SCAN is usually too narrow, so it needn't be nearer the real one than the gap without."], "caution": "Some of these results are doubtful; see the notes after them.", "structure": {"cell": {"a": 8.198, "b": 5.408, "c": 9.51}, "sites": [["Tl", "4c", 0.009, 0.25, 0.1834], ["Al", "4c", 0.3079, 0.25, 0.9124], ["Si", "4c", 0.2087, 0.25, 0.5731], ["O", "4c", 0.0148, 0.25, 0.562], ["O", "4c", 0.269, 0.25, 0.734], ["O", "8d", 0.2146, 0.5075, 0.9932]], "relaxed_in": "r²SCAN", "starting_structure": "a measured one from the Crystallography Open Database"}, "values": {"stable_charges": null, "transition_levels": null, "formation_energy_with_fermi_level_at_valence_band_top_eV": null, "formation_energy_with_fermi_level_in_mid_gap_eV": null}, "ground_state": {"method": "r²SCAN", "program": "our DFT code", "energy_above_hull_meV_per_atom": 0, "magnetic_order": "none"}, "notes_on_the_results": {"notes": ["The defect's levels aren't settled, since at a charge of +3 and +2 the whole cell rearranged. Started from the same rearrangement, the perfect supercell gains nothing that matters in PBEsol, so the rearrangement is the defect's own, and reaches too far for this cell.", "The study goes on without counting those runs of the defect, so none of the numbers below is settled. That leaves no calculated state at a charge of +3 and +2, though one there may be stable. It may lie far lower, so any formation energy below may be far too high, and any charge beyond those that were calculated is a guess. As the Fermi level rises through the gap, the defect's charge goes from +1 to 0, then −1, then −2. (+1/0) lies 1.08 eV above the valence-band top and 3.75 eV below the conduction-band bottom. (0/−1) lies 2.48 eV above the valence-band top and 2.34 eV below the conduction-band bottom. (−1/−2) lies 4.75 eV above the valence-band top and 0.08 eV below the conduction-band bottom.", "At a charge of −1, with two unpaired electrons and 88% of the atoms' spin on one Ni, it has 4 O at 1.89 to 1.99 Å, where Al had 4 O at 1.71 to 1.76 Å, and lies 0.3 Å off the site, and 4 O atoms have moved 0.6 to 0.7 Å off their sites. At a charge of −2, with one unpaired electron and 87% of the atoms' spin on one Ni, it has 3 O at 1.92 to 2.01 Å, where Al had 4 O at 1.71 to 1.76 Å (of which 1 O is now 2.75 Å away), and lies 0.9 Å off the site, and 3 O atoms have moved 0.8 Å off their sites. At a charge of 0, with three unpaired electrons and 70% of the atoms' spin on one Ni, it has 4 O at 1.78 to 1.88 Å, where Al had 4 O at 1.71 to 1.76 Å. At a charge of +1, with four unpaired electrons and 54% of the atoms' spin on one Ni, it has 4 O at 1.77 to 1.84 Å, where Al had 4 O at 1.71 to 1.76 Å.", "Formation energy, not settled: 1.40 eV with the Fermi level in mid-gap (0.33 eV at the valence-band top and −1.01 eV at the conduction-band bottom), under the conditions of growth that favour the defect most, with chemical potentials, counted from the elements at 0 K, of −1.23 eV for Ni and −6.93 eV for Al, in equilibrium with O₂ gas at 1000 K and 1 bar, solid Tl₆Si₂O₇ from the Materials Project, solid NiO from the Materials Project and solid Tl₄Si₅O₁₂ from the Materials Project. Where the energy is below zero, the defect would form until it had moved the Fermi level.", "At a charge of −1 the defect can capture a hole from the valence-band top, which frees 2.48 eV. Its luminescence isn't settled, since its levels aren't, so these numbers are only for information. The atoms then move, by 7.5 amu^½ Å in mass-weighted distance, and give 1.20 eV to phonons, so the emission peaks at 1.28 eV. Of that relaxation, 0.48 eV is the correction for the cell's size, mostly for the ions' polarisation beyond it. The motion and its forces are only those within the cell. By the forces that set off that motion, the phonons' mean energy is 62 meV, and so the Huang–Rhys factor is 20. That makes the band 0.64 eV wide at half its height in the cold, and 0.70 eV at 300 K. The two states' parabolas cross 0.34 eV up, which is the classical barrier to capture without light. Any error in HSE06's gap passes into these energies.", "At a charge of +3, +2, +1 and −3 at least one starting structure didn't settle, or rearranged the whole cell, and is left out. Where Ni has a partly filled d or f shell, its levels are less sure, since r²SCAN misplaces such a shell. That near the conduction-band bottom, and at so high a charge, (−1/−2) may not lie in the gap at all, given the error of the correction for the cell's size. Not every starting structure settled in the search for a distortion that traps a hole at a charge of −3, so a lower state at a charge of −2 may have been missed.", "These further numbers aren't settled. States at a charge of +3 and +2 aren't counted, since the whole cell rearranged. If they are counted, then by r²SCAN's own states, at +3, +2, +1, 0, −1, −2 and −3, (+3/+1) lies 0.24 eV above the valence-band top, and the uncounted state at a charge of +2 misses being stable by 0.70 eV. A carrier in a wide orbital is counted from its band edge there, and moves with it from r²SCAN to HSE06. The energy of so spread a hole depends on the cell. At its one k-point, the perfect crystal's highest filled level lies 0.09 eV below the valence-band top.", "The remaining notes are on the crystal's structure and ground state.", "The crystal's relaxation began in space group P2_1/c with 28 atoms in the primitive cell, and ended within 0.03 Å of the higher symmetry of space group Pnma.", "Learned potentials relaxed some other structures of this formula and put them higher, and DFT didn't calculate them, so one may still be lower."]}, "run_times": {"this_property": ["Our DFT code, r²SCAN single point (28 atoms, 24 k-points): 19 s on 4 vCPUs (Intel Xeon).", "Our DFT code, r²SCAN single point (28 atoms, 90 k-points): 19 s on 16 vCPUs (Intel Xeon).", "Our DFT code, HSE06 single point (28 atoms, 18 k-points): 2.0 min on 16 vCPUs (Intel Xeon).", "Our DFT code, r²SCAN single point with band energies (28 atoms, 54 k-points, bands at 4 k-points): 13 s on 16 vCPUs (Intel Xeon).", "Our DFT code, r²SCAN DFPT Γ-point phonons, permittivity and Born charges with their ground state (28 atoms, 24 k-points, further k-points of its own for the field's response): 62 s on 16 vCPUs (AMD EPYC).", "pydefect, finite-size charge corrections, 38 runs: 2 to 6 s each on 4 vCPUs, summing to 99 s.", "Its runs, timed or not, include those on the perfect crystal, and any on an element, but not those behind its hull of competing phases."]}}